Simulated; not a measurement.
{"formula": "Sc3Mg2Al", "space_group": "P4/mmm", "property": "optical response and colour of a metal", "method": {"name": "r²SCAN", "program": "dft", "known_error": "In our tests on 21 metals, its reflectance near 633 nm missed the measured one by 4 percentage points in the median, but by 19 to 28 in copper, TiN and AuAl₂, and in an earlier test by 38 in VN."}, "notes": ["The spectrum is that of independent particles, without local fields or spin–orbit coupling. The free electrons' damping isn't calculated, but taken as 0.1 eV. The transitions between bands are smeared by 0.1 eV, and their lifetimes, which would smooth peaks and dips, are left out.", "A reflectance is a flat surface's at normal incidence, and the colour is that of its mirror reflection in daylight. They and ε are means over polarisations. The film is free-standing and has that mean ε, and the sunlight is AM1.5G. The sphere is far smaller than the wavelength, and a value for a range is a mean over photon energy.", "These are the figures of the magnetic order that is given, and can change much with that order. The plasma energy and colour can be far off if the moments are false.", "The lowest plasmon is taken as the first energy at which ε₁ rises through zero with an ε₂ under 2, or under 5 if that zero is sharp. The strongest peak of energy loss can lie far higher. Over 8 eV ε₁ often grazes zero, so the plasmon can be many eV wide, and another zero could have counted. Its energy hasn't been tested against measurement."], "caution": "The crystal's structure or ground state is in some doubt; see the notes after the results.", "values": {"unscreened_plasma_energy_of_free_electrons_eV": 3.14, "least_unscreened_plasma_energy_over_polarisations_eV": 2.92, "polarisation_of_plasmon_and_onset": "none, as they are those of the mean ε", "lowest_plasmon_eV": 12.75, "interband_onset_eV": null, "reflectance_percent": {"450 nm": 57, "550 nm": 58, "633 nm": 57, "650 nm": 57}, "permittivity_at_633_nm": {"ε1": -3.8, "ε2": 19}, "interband_ε2": {"0.5 eV": 50, "0.75 eV": 26, "1 eV": 30, "1.25 eV": 35, "1.5 eV": 26, "2 eV": 19, "3 eV": 8.4, "5 eV": 8.4}, "plasmonic_quality_−ε1/ε2_at_633_nm": 0.2, "colour_CIELAB": {"L*": 81, "a*": -2, "b*": 2, "C*": 2}, "sunlight_absorbed_by_an_opaque_piece_percent": 41, "daylight_through_a_10_nm_film_percent": 26, "width_of_hyperbolic_range_eV": 0.0, "absorption_of_a_small_sphere_in_water_um2_per_um3": {"400 to 700 nm": 21, "700 to 1350 nm": 5.1}, "mean_interband_ε2_from_800_to_2500_nm": 32}, "structure": {"cell": {"a": 3.481, "c": 10.805}, "sites": [["Sc", "1a", 0, 0, 0], ["Sc", "2g", 0, 0, 0.3478], ["Mg", "2h", 0.5, 0.5, 0.1726], ["Al", "1d", 0.5, 0.5, 0.5]], "relaxed_in": "r²SCAN", "starting_structure": "a calculated one from the Alexandria database"}, "ground_state": {"method": "r²SCAN", "program": "dft", "energy_above_hull_meV_per_atom": 19, "magnetic_order": "ferromagnetic", "kind_of_order_is_decided_in_this_method": false}, "notes_on_the_results": {"notes": ["The free electrons' plasma energy is 3.14 eV (3.2 across c and 2.9 along c). The mean ε₁ first rises through zero at 0.80 eV, but with an ε₂ of 27 that is too damped to count as a plasmon. The lowest zero that is sharp, or has little loss, is the plasmon at 12.75 eV.", "Up to 8 eV, the mean ε₂ of the transitions between bands has local peaks of 36 at 1.2 eV and 9.9 at 5.6 eV. It is already over 1 at 0.3 eV, the lowest energy that is looked at, so no onset is given. A clear window, in which it stays under 1 just above the plasmon, is looked for only where the plasmon lies under 5 eV.", "Between 0.5 and 5 eV, a small sphere of it in water absorbs with its most prominent peak at 3.61 eV, where its cross-section for each volume is 66 μm² per μm³ and ε is −2.7 + 5.5i for the polarisation that absorbs most. The sphere's plasmon needs ε₁ near −3.5 and a small ε₂.", "From 3.68 eV to 4.17 eV, ε₁ is negative for one polarisation and positive for another, and that is the widest of several such stretches. But to count as hyperbolic it has to be larger in size than ε₂ in both, and no such range is 0.05 eV wide. Within that stretch it comes nearest at 3.96 eV, where ε is −1.5 + 5.0i across c and 2.1 + 5.5i along c.", "The remaining notes are on the crystal's structure and ground state.", "The magnetic order is undecided, since the lowest states are too close to rank with confidence. DFT often gives a metal weak moments that the real one lacks, so this one's may not be real."]}, "run_times": {"this_property": ["r²SCAN single point with independent-particle optics (6 atoms, 784 k-points, 196-point k-mesh for the optics, 83 bands, k·p interpolation between the k-points, spin-polarised): 58 s on 4 vCPUs (AMD EPYC)."]}}